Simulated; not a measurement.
{"film": "amorphous InGaZnO₄ of low density (5.53 g/cm³)", "defect": "one added H", "method": "Plane-wave PAW DFT in VASP 6.6.1, with the potentials In_d, Ga_d_GW, Zn, O and H, at 450 eV, in a periodic amorphous cell of about 72 metal atoms, made self-consistent at the one k-point (¼, ¼, ¼). Each run begins with a rough one in PBEsol, which in a charged cell gives a BRMIX warning, as it starts from neutral atoms. Every run is a single point at a structure that r²SCAN relaxed in our DFT code, in a cell that a learned potential had quenched. A defect's structure is a minimum from a search about one site. It needn't be the lowest there, nor its charge the stable one. The cell has one defect for about 100 O, and a uniform background cancels any charge. Its O are matched to the perfect film's by the least movement, which also names any vacant site, and a distance from the defect is from the nearest of that site and its H. r²SCAN and LAK are meta-GGAs, and HSE06 is a screened hybrid. A quadrupole coupling, as NMR sees it, is C_Q = eQV_zz/h, where V_zz is the largest principal value in size of the electric field gradient at the nucleus, with the atoms at rest and no spin. η is that tensor's asymmetry, from 0 to 1, and near 1 the sign of C_Q means little. Q is 2.85783 for ²H, −25.58 for ¹⁷O, 772 for ¹¹⁵In, 107 for ⁷¹Ga and 122 for ⁶⁷Zn, in mb (Pyykkö, Mol. Phys. 116, 1328, 2018), the last good to 8%. The cores are frozen, so their polarisation is left out. The atoms described are any H, any hydroxyl's O, the nearest metal to any H on metal and, where electrons are trapped, the nearby metal or pair of metals whose spheres gain most s electrons in r²SCAN. Beside an H, those must also match the metals that hold the electrons in our DFT code. If that leaves no O or no metal, the most changed one is added, which is that within 4 Å whose 1s level the defect moves most, up or down. In, Ga and Zn count as bonded to O within 2.65, 2.35 and 2.5 Å, and to H within 2.45, 2.2 and 2.25, and H to O within 1.3.", "film's_making": "The film is modelled by 8 cubic, periodic and stoichiometric cells of 168 atoms, with no surface and no hydrogen of their own. A learned potential cooled each from a melt, at 10 K/ps from 1,900 to 700 K, in a swollen box that it then released, which left it less dense, with wider voids. r²SCAN relaxed the cells to zero pressure, though a cube keeps a shear stress of about 1 GPa, and aged them: it put a vacancy (neutral, and +2) or a proton at each O, or a hydride beside each metal atom, relaxed, undid that and relaxed again, and kept any form that was over 0.04 eV lower with no O–O or metal–metal bond. A wider search can still find lower ones. A sputtered or ALD film isn't made so, and its structure may differ.", "known_errors": "Against PySCF's r²SCAN with all electrons in 11 small molecules, the gradients at In, Ga and Zn were on average 10 to 12% too small with the usual potentials, and 2 to 4% with semicore ones, which free the next s and p shells. With either they were about 4% too small at O, and 3% too large at H. In four cells of amorphous InGaZnO₄, semicore potentials raised In's by 10%, Ga's by 9% and Zn's by 4%. No value here is corrected for that. In five defects' cells with the usual potentials, a cutoff of 600 eV or four k-points moved an element's in r²SCAN by under 1% on average. No larger cell was tried, and no second code has repeated a film.", "lab_check": "Against seven measured couplings of Zn, Ga and O in crystalline oxides and hydroxides, r²SCAN's median miss was 20%, which misses our bar of 15%, LAK's 20% and HSE06's 18%. r²SCAN's were 20 to 26% too small at three Ga, 43% at the one Zn, and up to 17% too large at three O. With semicore potentials, which we tried afterwards, its median miss was 18%. We found none at In or H, or in a film.", "series": "Quadrupole couplings: added H atoms in amorphous InGaZnO₄ of low density (5.53 g/cm³)", "cell": {"name": "cell 8, site 127", "atoms_with_no_defect": "In24 Ga24 Zn24 O96", "side_Å": 13.19, "film's_density_g/cm³": 5.53}, "charge": "+1", "hydrogen_is": "a hydroxyl", "atoms_within_4_Å_of_the_defect_or_described_below,_by_their_numbers_in_this_cell,_xyz_in_Å": "H 168: 0.00 0.00 0.00; O 82: -0.66 -0.53 0.50; O 138: 1.20 1.59 0.15; O 79: -0.12 -0.42 -2.09; In 13: -2.18 0.96 0.98; In 19: -1.89 -1.19 -1.32; In 14: 0.80 -1.68 1.93; O 159: 2.08 -1.74 0.30; Ga 35: 1.01 1.67 2.01; O 158: -1.60 2.19 -0.71; Ga 40: 0.18 2.67 -0.95; In 10: 1.92 -1.19 -1.75; O 149: -0.82 1.83 2.34; O 152: 1.58 0.14 2.79; O 127: -3.48 -0.23 -0.22; O 151: -1.16 -1.92 2.78; Ga 33: 0.14 0.68 -3.54; Zn 50: 3.17 1.74 -0.02; O 108: -1.63 -3.23 -0.53; O 77: 3.27 0.51 -1.64; O 105: 0.71 2.36 -2.76; O 166: 1.27 -3.25 -1.91", "about_this_form": ["The film doesn't go back once this defect is undone, so its changes include a lasting rearrangement."], "nuclei": [{"nucleus": "²H of atom 168", "is": "a hydroxyl's H", "neighbours_(and_how_many_O_each_metal_has)": "nearest O at 0.977 and 2.00 Å; its O has In at 2.18 Å (5 O), In at 2.30 Å (5 O), In at 2.35 Å (6 O)", "C_Q_MHz": {"r²SCAN": 0.257, "LAK": 0.256, "HSE06": 0.259}, "η": {"r²SCAN": 0.06, "LAK": 0.06, "HSE06": 0.06}}, {"nucleus": "¹⁷O of atom 82", "is": "a hydroxyl's O", "neighbours_(and_how_many_O_each_metal_has)": "In at 2.18 Å (5 O), In at 2.30 Å (5 O), In at 2.35 Å (6 O); H at 0.977 Å", "from_the_defect_Å": 0.98, "in_the_perfect_film": "In at 2.15 Å (5 O), In at 2.21 Å (5 O), In at 2.28 Å (5 O), In at 2.28 Å (5 O)", "moved_from_there_Å": 0.22, "in_the_perfect_film_in_r²SCAN": {"C_Q_MHz": 3.26, "η": 0.71}, "C_Q_MHz": {"r²SCAN": -4.88, "LAK": -5.25, "HSE06": -4.83}, "η": {"r²SCAN": 0.54, "LAK": 0.47, "HSE06": 0.57}}, {"nucleus": "¹¹⁵In of atom 10", "is": "the most changed metal within 4 Å", "neighbours": "O at 2.13, 2.17, 2.17, 2.21 and 2.35 Å; nearest metal Zn at 3.06 Å", "from_the_defect_Å": 2.86, "in_the_perfect_film": "O at 2.04, 2.09, 2.12, 2.24 and 2.28 Å; nearest metal Zn at 3.07 Å", "moved_from_there_Å": 1.32, "in_the_perfect_film_in_r²SCAN": {"C_Q_MHz": 307, "η": 0.49}, "C_Q_MHz": {"r²SCAN": 274, "LAK": 268, "HSE06": 288}, "η": {"r²SCAN": 0.49, "LAK": 0.49, "HSE06": 0.5}}], "other_atoms_within_4_Å": {"columns": "the atom (and its neighbours), its distance from the defect in Å, C_Q in MHz in the perfect film in r²SCAN, the same here in r²SCAN, LAK and HSE06, and η here in r²SCAN", "rows": ["O 138 (Ga2Zn, was InGa2Zn) 2.00 -3.27 4.04 3.84 4.16 0.82", "O 79 (In2Ga) 2.13 5.39 5.48 5.07 5.72 0.09", "In 13 (5 O) 2.58 246 323 318 341 0.11", "In 19 (5 O) 2.60 -227 251 248 264 0.71", "In 14 (6 O, was 5 O) 2.68 -253 -237 -236 -250 0.45", "O 159 (In2Zn) 2.72 5.03 5.17 4.82 5.40 0.55", "Ga 35 (4 O) 2.80 -16.5 -14.9 -14.9 -15.5 0.31", "O 158 (InGa2) 2.80 6.13 6.14 5.72 6.36 0.12", "Ga 40 (4 O) 2.84 -15.6 -9.9 -9.9 -10.4 0.43", "O 149 (InGa2) 3.08 5.33 5.59 5.14 5.79 0.09", "O 152 (In2Ga) 3.21 5.06 5.01 4.52 5.31 0.79", "O 127 (In4) 3.49 3.27 3.22 3.02 3.40 0.35", "O 151 (In3Zn) 3.57 -2.39 -2.67 -2.58 -2.67 0.47", "Ga 33 (4 O) 3.60 -21.4 -25.0 -25.0 -26.3 0.38", "Zn 50 (4 O) 3.61 35.5 32.0 32.3 32.1 0.56", "O 108 (In3Ga) 3.66 -1.85 -1.66 -1.61 -1.66 0.49", "O 77 (In2Zn2, was In2Zn) 3.69 -3.81 -3.59 -3.39 -3.81 0.57", "O 105 (InGa2Zn) 3.70 -2.40 -2.52 -2.39 -2.65 0.52", "O 166 (InGaZn, was GaZn2) 3.98 5.11 5.41 4.97 5.65 0.73"]}, "run_times": ["r²SCAN ground state, with core levels and field gradients, in VASP, 2 runs (168 to 169 atoms): 906 to 925 s each on 16 vCPUs (AMD EPYC).", "LAK ground state, with core levels and field gradients, in VASP (169 atoms): 1,001 s on 16 vCPUs (AMD EPYC).", "HSE06 ground state, with core levels and field gradients, in VASP (169 atoms): 2,672 s on 16 vCPUs (AMD EPYC)."]}